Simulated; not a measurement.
{"formula": "BaMg2Si2", "space_group": "P2_1/m", "property": "orbital make-up of the electronic states", "method": {"name": "r²SCAN, with Löwdin's projections of the states", "program": "our DFT code", "known_error": "In our tests on 61 crystals, our DFT code and VASP agreed within 0.05 eV on a centre and 1 point on a share nine times in ten, but another choice of orbitals often changes a share by 10 to 60% of itself, and typically moves a centre by 0.1 eV, or by 0.3 for an early metal's d and 0.7 for a metal's p."}, "notes": ["Our DFT code projects the states on free atoms' orbitals, made orthogonal by Löwdin's method, and our own script averages over energy, so counts and shares are approximate.", "A shell's centre is the mean energy of the middle 80% of its filled states, over all its element's atoms, and its marks are the means around their 10% and 90% points. Its count includes its share of the bonds, so a formally empty shell has one too.", "Energies are from the Fermi level, and states are counted down to −17 eV. A shell may have gaps between its marks, so its centre is a mean and needn't be a level. Weight in a distant band can pull a mark far out, and the centre too.", "Densities of states are of both spins, and are converged to about 5%, except beside narrow peaks and in dips. Those at the Fermi level are averaged over about 0.1 eV, so beside a steep edge they take in its tail.", "The rest of the states lies in shells that aren't named, such as most elements' outer s, or in no orbital, as between the atoms. Most metals' empty p shells aren't projected on, so their neighbours' counts and shares take in part of that weight.", "The empty d shell of Ba is projected on for the shares, and not for the counts.", "The d shell of Ba is wide enough to take in part of the neighbours' states, so its weight at the Fermi level can be too high.", "These states are calculated without spin–orbit coupling, which would split Ba 5p."], "structure": {"cell": {"a": 4.738, "b": 4.466, "c": 11.465, "beta": 93.99}, "sites": [["Ba", "2e", 0.2054, 0.25, 0.2558], ["Mg", "2e", 0.3352, 0.25, 0.8775], ["Mg", "2e", 0.7489, 0.25, 0.4998], ["Si", "2e", 0.2722, 0.25, 0.637], ["Si", "2e", 0.8562, 0.25, 0.99]], "relaxed_in": "r²SCAN", "starting_structure": "a calculated one from the Alexandria database"}, "values": {"filled_shells": {"Ba 5p": {"electrons_per_atom": 6.0, "centre_eV": -13.53, "lower_mark_eV": -13.7, "upper_mark_eV": -12.9}, "Si 3p": {"electrons_per_atom": 4.0, "centre_eV": -2.08, "lower_mark_eV": -5.0, "upper_mark_eV": -0.7}}, "states_at_the_fermi_level_per_eV_per_atom": 0.16, "mean_states_per_eV_per_atom_in_ranges_from_the_fermi_level": {"−1.5 to 0 eV": 0.53, "−0.3 to 0 eV": 0.19, "0 to 0.3 eV": 0.19, "0 to 1.5 eV": 0.24}, "shares_at_the_fermi_level_percent": {"Si 3p": 68, "Ba 5d": 18, "the rest": 14}, "states_at_the_fermi_level_per_eV_per_atom_of_its_element": {"Ba 5d": 0.14, "Si 3p": 0.27}}, "ground_state": {"method": "r²SCAN", "program": "our DFT code", "energy_above_hull_meV_per_atom": 50, "magnetic_order": "none"}, "notes_on_the_results": {"notes": ["Within 1.5 eV of the Fermi level the density of states, per eV and atom and averaged over about 0.1 eV, is highest (0.89) at −1.25 eV. It stays above half of that from −1.93 to −0.63 eV, which reaches beyond those 1.5 eV. Within 1.5 eV of the Fermi level it is lowest (0.048) at +0.50 eV.", "The remaining notes are on the crystal's structure and ground state.", "The crystal lies 50 meV per atom above another structure of this formula, a measured one (COD 7222654) in space group I4/mmm."]}, "run_times": {"this_property": ["Our DFT code, r²SCAN single point with density of states, 2 runs (10 atoms, 192 k-points, 1,260-point k-mesh for the density of states): 35 to 53 s each on 16 vCPUs (Intel Xeon).", "Of these, the runs added for the analysis of the shells (methods run: r²SCAN) used 14 vCPU-minutes.", "Of these, the runs added for the analysis of the Fermi level (methods run: r²SCAN) used 9.3 vCPU-minutes.", "A calculation may also rest on runs that weren't added for it."]}}